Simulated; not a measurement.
{"formula": "Mg5CoO6", "space_group": "C2/m", "property": "dielectric response", "method": {"name": "r²SCAN+U (U = 2.3 eV on Co) finite displacements for the vibrations and the Born charges, by forces and Berry phases, and HSE06 perturbation theory for the electronic permittivity, at 0 K, in its magnetic order", "program": "dft", "known_error": "In our tests of this method on magnetic insulators in which HSE06 gave a value, most of them with a U, the electronic permittivity was typically 5% from the measured one (12 crystals, whose mean errors reached 10%), and the static one typically 7% (15, many measured at room temperature, whose mean errors reached 21%)."}, "notes": ["The indices and the reflectance, at normal incidence, hold well below the gap and above the vibrations, and the polarisability is by Clausius and Mossotti's relation. A single permittivity is a mean over directions, and the single index and the reflectance follow from the mean electronic permittivity. The principal indices are listed lowest first, and the birefringence is their spread.", "Tensors have x along a and y in the plane of a and b, and a Born tensor is that of the atom at its site's listed position, with a row for each direction of the field. An element's sites are numbered in the structure's order.", "The listed frequencies are harmonic, at Γ and transverse, with each degenerate set given once. Stability away from Γ wasn't calculated.", "The remaining notes are on the crystal's structure and ground state.", "In our tests on oxides, the gap in r²SCAN with a U missed measured ones by 0.5 eV on average, and was about as often too wide as too narrow.", "r²SCAN+U can choose the wrong magnetic order, or give one to a crystal that really has none."], "caution": "Some of these results are doubtful; see the notes after them.", "values": {"static_permittivity": 10.2, "electronic_permittivity": 3.24, "ionic_permittivity": 6.98, "refractive_index": 1.8, "principal_refractive_indices": [1.798, 1.8, 1.8], "birefringence": 0.003, "reflectance_below_the_gap": 0.082, "electronic_polarisability_Å3_per_formula_unit": 11.5, "static_permittivity_tensor": [[10.5, 0, 0.2], [0, 10.1, 0], [0.2, 0, 10.1]], "electronic_permittivity_tensor": [[3.24, 0, 0.01], [0, 3.24, 0], [0.01, 0, 3.24]], "born_charges_e": [{"site": "Mg1", "mean": 2.05, "tensor": [[2.12, 0, 0.01], [0, 1.87, 0], [0.01, 0, 2.16]]}, {"site": "Mg2", "mean": 2.05, "tensor": [[1.93, 0, -0.01], [0, 2.06, 0], [0, 0, 2.17]]}, {"site": "Mg3", "mean": 1.99, "tensor": [[2.07, 0, 0.01], [0, 2.07, 0], [0, 0, 1.83]]}, {"site": "Co", "mean": 1.98, "tensor": [[2.06, 0, 0.04], [0, 1.97, 0], [0.05, 0, 1.92]]}, {"site": "O1", "mean": -2.01, "tensor": [[-2.13, 0, 0.17], [0, -1.86, 0], [0.15, 0, -2.02]]}, {"site": "O2", "mean": -2.03, "tensor": [[-1.98, 0.12, -0.1], [0.07, -2.09, 0.15], [-0.09, 0.16, -2.01]]}], "infrared_active_frequencies_cm-1": [217, 236, 237, 277, 306, 346, 386, 387, 387, 397, 403, 407, 407, 462, 494, 509, 520, 526], "permittivity_that_each_adds": [0.11, 0.04, 0.02, 0.01, 0.01, 0.0, 0.89, 0.11, 1.83, 2.04, 1.15, 0.2, 0.52, 0.01, 0.03, 0.01, 0.01, 0.0], "other_optical_frequencies_cm-1": [285, 301, 343, 351, 357, 375, 395, 403, 423, 432, 474, 497, 512, 528, 578], "highest_polar_longitudinal_frequency_cm-1": 700}, "structure": {"cell": {"a": 5.159, "b": 8.944, "c": 5.165, "beta": 109.53}, "sites": [["Mg", "2a", 0, 0, 0], ["Mg", "4g", 0, 0.3346, 0], ["Mg", "4h", 0, 0.1674, 0.5], ["Co", "2d", 0, 0.5, 0.5], ["O", "4i", 0.2467, 0, 0.7537], ["O", "8j", 0.2473, 0.1688, 0.2478]], "relaxed_in": "r²SCAN+U (U = 2.3 eV on Co)", "starting_structure": "a calculated one from the Alexandria database"}, "ground_state": {"method": "r²SCAN+U", "program": "dft", "energy_above_hull_meV_per_atom": 2, "magnetic_order": "antiferromagnetic"}, "notes_on_the_results": {"notes": ["Those differ slightly, which adds to the error of any difference between the runs, and can by itself fail a check.", "Perturbation theory here doesn't take r²SCAN with spin, so the electronic permittivity is HSE06's, on the same structure. The field's k-mesh was a little too coarse. So HSE06's response is corrected by half of the change that PBEsol+U shows from that mesh to a converged one, since HSE06's electronic permittivity changed by about that share in our tests. Uncorrected, the mean electronic permittivity is 3.22.", "Of the 6.98 that the ions add to the mean permittivity, 2.04 comes from the vibration at 397 cm⁻¹ (kinetic energy 59% O and 40% Mg), 1.83 from that at 387 cm⁻¹ (51% O and 46% Mg) and 1.15 from that at 403 cm⁻¹ (58% Mg and 42% O). The lowest vibration that adds 0.1 or more is at 217 cm⁻¹ (67% Co and 27% Mg), and adds 0.11. The polar vibrations' mean frequency, weighted by what each adds and taken over inverse squares, is 385 cm⁻¹.", "The lowest optical vibration's kinetic energy is 67% Co and 27% Mg, and the highest one's 100% O.", "The structure's symmetry forbids piezoelectricity.", "For comparison, the crystal was relaxed again and calculated wholly in PBEsol, with a U of 3.32 eV on Co. Its volume there is 0.2% larger. Its gap on the k-mesh is then 2.79 eV. That gives a mean electronic permittivity of 3.62 and a static one of 11.0, with the lowest vibration at 212 cm⁻¹. That relaxation, and any run in PBEsol with phonons or Berry phases, count in this record's times, but not in its values."]}, "run_times": {"this_property": ["r²SCAN+U finite-difference Γ-point phonons with their ground state (24 atoms, 45 k-points, spin-polarised): 2.2 min on 16 vCPUs (AMD EPYC).", "r²SCAN+U single point with Berry-phase polarisation, 21 runs (24 atoms, 75 k-points, spin-polarised): 5 to 68 s each on 16 vCPUs, summing to 10 min.", "HSE06 single point (24 atoms, 12 k-points, spin-polarised): 2.5 min on 16 vCPUs (Intel Xeon).", "HSE06 DFPT permittivity and Born charges with their ground state (24 atoms, 12 k-points, spin-polarised): 8.3 min on 16 vCPUs (AMD EPYC).", "PBEsol+U single point, 6 runs (24 atoms, spin-polarised): from 11 s (30 k-points, light settings) to 15 s (45 k-points) on 4 vCPUs, summing to 76 s.", "PBEsol+U single point, 2 runs (24 atoms, 196 k-points, spin-polarised): 10 to 18 s each on 16 vCPUs (AMD EPYC).", "PBEsol+U search for the lowest filling of the orbitals, 3 runs (24 atoms, 12 k-points, spin-polarised, light settings): 8 to 50 s each on 4 vCPUs, summing to 67 s.", "PBEsol+U single point with band energies, 4 runs (24 atoms, 196 k-points, spin-polarised): from 17 s (bands at 15 k-points) to 26 s (bands at 80 k-points) on 16 vCPUs, summing to 88 s.", "PBEsol+U DFPT permittivity and Born charges with their ground state (24 atoms, 12 k-points, spin-polarised): 44 s on 16 vCPUs (AMD EPYC).", "PBEsol+U DFPT permittivity and Born charges with their ground state (24 atoms, 75 k-points, further k-points of its own for the field's response, spin-polarised): 2.3 min on 16 vCPUs (Intel Xeon).", "PBEsol+U relaxation (24 atoms, 45 k-points, spin-polarised, 5 steps): 12 s on 16 vCPUs (AMD EPYC).", "PBEsol+U DFPT Γ-point phonons, permittivity and Born charges with their ground state (24 atoms, 75 k-points, 144-point k-mesh for the field's response in a reduced basis, spin-polarised): 57 min on 16 vCPUs (Intel Xeon).", "Together these used 23 vCPU-hours."]}}